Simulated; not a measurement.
{"property": "binding energies and charge levels of a defect pair", "host": "In₀.₅Ga₀.₅As, with In and Ga in alternate (001) planes (the real alloy is mostly random)", "formula": "InGaAs2", "space_group": "P-4m2", "defect": "Be on a site of Ga next to a vacancy of In", "symbol": "Be_Ga–v_In", "method": "The defects' values and the gaps are calculated by DFT, and not measured. The main ones are the hybrid HSE06's, with r²SCAN's beside them where those were obtained. The program is the DFT code (and for some runs version 0.2.0), a plane-wave PAW code, at 420 eV, with one mean-value k-point in each supercell. In every functional the cell is held at r²SCAN's lattice, and the host's sites and the distances between them are r²SCAN's. At each charge r²SCAN relaxed many starts in the small cell (sites, bonds made or broken, spins and random moves), and the best of those in the main cell. HSE06 then relaxed the best few at the charges that might be stable, with further starts where a carrier might settle on one atom. In the main cell the lowest states' energies add r²SCAN's change from that k-point to a 2×2×2 mesh. Charged cells have Kumagai and Oba's correction (Phys. Rev. B 89, 195205), by our own code, with the static permittivity. Band edges are the perfect crystal's in the same functional, a hybrid's from a coarse mesh plus r²SCAN's change to a fine one, and they aren't shifted to the measured gap. As a check of the size, r²SCAN's lowest structures were relaxed again in the large cell. There is no spin–orbit coupling, dispersion term or vibrational energy. Each run's spin is collinear and fixed. Open shells with no net spin were tried only on dangling bonds in a covalent crystal, or where some moments had turned over by themselves. Holes on separate anions were mostly tried only with parallel spins, so their net spin is undecided.", "known_error": "Against 60 measured levels of pairs, most of them in Si and none a deep one in an oxide, this method's HSE06 missed by 0.09 eV on average and by at most 0.42, so close levels or spins may be in the wrong order, and 14 of the 60 came out metastable or at or beyond a band's edge. Against 18 measured binding energies HSE06 missed by 0.21 eV on average and by at most 0.74, nearly always binding too strongly. Other functionals' values weren't checked against measurements. Levels in wide-gap oxides and nitrides are probably less sure, since they move with the share of exact exchange. The large cell moved about 95% of r²SCAN's levels and bindings by 0.09 eV or less, though it tends to move a layered host's further. Searching 61 defects again, with three times the random moves, found a lower state in HSE06 for 5 of them, by 0.2 to 0.5 eV, and at 7 of 183 stable charges.", "definitions": "The two parts are nearest neighbours of their kinds of site, and an interstitial lies beside its partner or on an atom beside it. A binding energy is the separate parts' energy less the pair's, so it's positive where they attract. At a fixed charge the parts share it in the cheapest way that their counted states allow, which may leave a hole (h⁺) or an electron (e⁻) to the crystal. At a given Fermi level each has its own stable charge, and electrons come and go at that level. A neutral defect is the lowest of its neutral state and its charged ones with their carriers given to the crystal, at the band's edge or self-trapped. Each charge has the lowest sites, shape and spin that were found for it, so a level may join states on unlike sites. Levels are thermodynamic. Stable charges, structures and unlabelled values are HSE06's. A level at or just beyond an edge is of a localised state, and may lie inside the real gap, above all where HSE06's is too narrow. Another functional's values are for the same charges, from its own valence band, and may lie outside its own gap. They're left out where no such state was obtained in it, or its lowest isn't counted. A state isn't counted if a carrier has over 30% of its weight spread on the far half of the atoms, so shallow, hydrogen-like levels are missing, and such a donor or acceptor shows as charged across the gap. Nor is one in which the host breaks down at an extreme charge, by joining its anions with more holes than the parts bring or by further atoms leaving their sites, though most that have a milder charge's shape do count, as do most pairs with v_O at +2. Such states weren't searched in full. A state's energy is its cell's less the perfect cell's, with its electrons exchanged at the valence band's top and no reservoir for its atoms. Its nearest atoms are in Å from its middle. An atom's moment is the spin in its share of the cell, which can be a neighbour's dangling bond's. A small v is a vacancy.", "notes_with_values_in_HSE06_unless_they_name_another_method": ["Some of these results are doubtful; see the notes after them."], "band_gap_eV": {"HSE06": 0.63, "r2SCAN": 0.29}, "binding_energies": {"at_fixed_charge": [{"reaction": "Be_Ga(-1) + v_In(0) + h⁺ → Be_Ga–v_In(0)", "binding_eV": {"HSE06": 0.93}}, {"reaction": "Be_Ga(-1) + v_In(-1) → Be_Ga–v_In(-2)", "binding_eV": {"HSE06": -0.19, "r2SCAN": -0.23, "r2SCAN_in_the_large_cell": -0.25}}], "by_fermi_level_in_HSE06": [{"fermi_level": "the valence band's top", "reaction": "Be_Ga(-1) + v_In(0) → Be_Ga–v_In(0) + e⁻", "binding_eV": {"HSE06": 0.93}}, {"fermi_level": "mid-gap", "reaction": "Be_Ga(-1) + v_In(-1) → Be_Ga–v_In(0) + 2 e⁻", "binding_eV": {"HSE06": 0.37}}, {"fermi_level": "the conduction band's bottom", "reaction": "Be_Ga(-1) + v_In(-2) → Be_Ga–v_In(-2) + e⁻", "binding_eV": {"HSE06": -0.36}}], "between_neutral_defects_in_HSE06": {"binding_eV": {"HSE06": 0.93}, "with_their_carriers_in_the_crystal": ["Be_Ga(-1)"]}}, "stable_charges_in_HSE06": [0, -2], "charge_transition_levels": [{"transition": "(0/-2)", "above_valence_band_eV": {"HSE06": 0.59, "r2SCAN": 0.29}, "below_conduction_band_in_HSE06_eV": 0.03}], "levels_of_metastable_charges_between": [{"transition": "(-1/-2)", "above_valence_band_eV": {"HSE06": 0.48, "r2SCAN": 0.2}, "below_conduction_band_in_HSE06_eV": 0.15}], "levels_at_or_just_beyond_an_edge_in_HSE06": [{"transition": "(-2/-3)", "above_valence_band_eV": {"HSE06": 0.63, "r2SCAN": 0.48, "r2SCAN_in_the_large_cell": 0.5}, "below_conduction_band_in_HSE06_eV": 0.0}], "parts_alone": {"Be_Ga": {"stable_charges_in_HSE06": [-1], "charge_transition_levels": []}, "v_In": {"stable_charges_in_HSE06": [0, -1, -2], "charge_transition_levels": [{"transition": "(0/-1)", "above_valence_band_eV": {"HSE06": 0.07}, "below_conduction_band_in_HSE06_eV": 0.56}, {"transition": "(-1/-2)", "above_valence_band_eV": {"HSE06": 0.46, "r2SCAN": 0.32, "r2SCAN_in_the_large_cell": 0.33}, "below_conduction_band_in_HSE06_eV": 0.17}], "levels_at_or_just_beyond_an_edge_in_HSE06": [{"transition": "(-2/-3)", "above_valence_band_eV": {"HSE06": 0.65, "r2SCAN": 0.5, "r2SCAN_in_the_large_cell": 0.5}, "below_conduction_band_in_HSE06_eV": -0.02}]}}, "states": [{"method": "HSE06, with r²SCAN's change to the finer mesh in its energy", "charge": 2, "stable_for_fermi_levels_eV": null, "net_spin_μB": 0, "structure": "One As lies between the sites, with 2 As at 2.53 to 2.55 Å, 1 Ga at 2.68 Å and 1 Be at 3.13 Å. One Be lies 0.62 Å from a 4-fold site of Ga, with 3 As at 2.20 to 2.24 Å. A 4-fold site of In is empty, 2.00 Å from the As and 4.71 Å from the Be. A 4-fold site of As is empty, 1.41 Å from the As and 3.09 Å from the Be. The two empty sites are 2.62 Å apart. Those two atoms are 3.13 Å apart. Of the host's other atoms, these have drawn apart: As–In from 2.62 to 3.55 Å.", "energy_eV": {"HSE06": 9297.703}, "of_which_Kumagai_Oba_correction_eV": 0.068}, {"method": "HSE06, with r²SCAN's change to the finer mesh in its energy", "charge": 0, "stable_for_fermi_levels_eV": [0.0, 0.59], "net_spin_μB": 0, "structure": "One As lies between the sites, with 3 As at 2.52 to 3.22 Å and 1 Ga at 2.73 Å. One Be lies 0.62 Å from a 4-fold site of Ga, with 3 As at 2.21 to 2.23 Å. A 4-fold site of As is empty, 1.84 Å from the As and 3.10 Å from the Be. A 4-fold site of In is empty, 1.02 Å from the As and 4.69 Å from the Be. The two empty sites are 2.62 Å apart. Those two atoms are 4.33 Å apart.", "energy_eV": {"HSE06": 9296.477}, "of_which_Kumagai_Oba_correction_eV": 0, "nearest_atoms": ["As 1.03 0.63 -0.70", "Be -2.09 -0.93 1.88", "As -3.59 -0.85 0.26", "As -1.58 -2.86 2.87", "As -1.55 0.99 2.87", "As -1.29 1.23 -2.86", "As 0.66 2.95 0.19", "As 2.53 1.13 -2.68", "Ga 2.67 -0.40 1.22", "In 0.47 -3.28 -1.66", "Ga -5.71 -0.88 1.55"], "next_state_found": {"method": "HSE06", "higher_by_eV": {"HSE06": 0.38}, "net_spin_μB": 0, "structure": "One As lies between the sites, with 3 As at 2.53 to 3.23 Å and 1 Ga at 2.70 Å. One Be lies on a 4-fold site of Ga, with 4 As at 2.30 to 2.41 Å. A 4-fold site of As is empty, 1.84 Å from the As and 4.70 Å from the Be. A 4-fold site of In is empty, 1.01 Å from the As and 4.05 Å from the Be. The two empty sites are 2.62 Å apart. Those two atoms are 4.16 Å apart."}}, {"method": "HSE06, with r²SCAN's change to the finer mesh in its energy", "charge": -1, "stable_for_fermi_levels_eV": null, "net_spin_μB": 1, "structure": "One As lies between the sites, with 2 As at 2.58 to 3.03 Å, 1 Ga at 2.62 Å and 1 In at 2.86 Å. One Be lies 0.62 Å from a 4-fold site of Ga, with 3 As at 2.21 to 2.23 Å. A 4-fold site of In is empty, 1.39 Å from the As and 4.67 Å from the Be. A 4-fold site of As is empty, 1.45 Å from the As and 3.10 Å from the Be. The two empty sites are 2.62 Å apart. Those two atoms are 4.19 Å apart. Its largest moments, in μB, are 0.35 on As, 0.13 on As and 0.12 on In.", "energy_eV": {"HSE06": 9297.183}, "of_which_Kumagai_Oba_correction_eV": 0.178}, {"method": "HSE06, with r²SCAN's change to the finer mesh in its energy", "charge": -2, "stable_for_fermi_levels_eV": [0.59, 0.63], "net_spin_μB": 2, "structure": "One Be lies on a 4-fold site of Ga, with 4 As at 2.30 to 2.33 Å. A 4-fold site of In is empty, 4.19 Å from the Be. Its largest moments, in μB, are 0.67 on As, 0.36 on As and 0.23 on As.", "energy_eV": {"HSE06": 9297.664}, "of_which_Kumagai_Oba_correction_eV": 0.521, "nearest_atoms": ["Be 1.05 -1.02 1.50", "As -1.05 2.68 -0.06", "As -2.75 1.01 -2.99", "As 1.03 0.91 2.75", "As 2.95 -1.04 0.19", "As -0.90 -1.02 0.27", "As 1.01 -2.99 2.73", "As 0.72 1.01 -3.01"], "next_state_found": {"method": "HSE06, with r²SCAN's change to the finer mesh in its energy", "higher_by_eV": {"HSE06": 0.0}, "net_spin_μB": 0, "structure": "One Be lies on a 4-fold site of Ga, with 4 As at 2.30 to 2.33 Å. A 4-fold site of In is empty, 4.20 Å from the Be. Its largest moments, in μB, are 0.67 on As, -0.37 on As and -0.20 on As. With opposed moments it may be a broken-symmetry stand-in, in which case the true spin state and the gaps to other spins may differ."}}, {"method": "HSE06, with r²SCAN's change to the finer mesh in its energy", "charge": -3, "stable_for_fermi_levels_eV": null, "net_spin_μB": 1, "structure": "One Be lies on a 4-fold site of Ga, with 4 As at 2.30 to 2.33 Å. A 4-fold site of In is empty, 4.18 Å from the Be. Its largest moments, in μB, are 0.66 on As.", "energy_eV": {"HSE06": 9298.296}, "of_which_Kumagai_Oba_correction_eV": 1.0}, {"method": "HSE06, with r²SCAN's change to the finer mesh in its energy", "charge": -4, "stable_for_fermi_levels_eV": null, "net_spin_μB": 0, "structure": "One Be lies on a 4-fold site of Ga, with 4 As at 2.29 to 2.36 Å. A 4-fold site of In is empty, 4.10 Å from the Be.", "energy_eV": {"HSE06": 9299.461}, "of_which_Kumagai_Oba_correction_eV": 1.653}], "search": {"charges_tried": [-6, -5, -4, -3, -2, -1, 0, 1, 2], "r2SCAN_relaxations_in_the_small_cell": 442, "r2SCAN_relaxations_in_the_main_cell": 108, "HSE06_relaxations": 19}, "host_crystal": {"lattice": "relaxed in r²SCAN", "primitive_cell_Å": ["4.1527 0.0000 0.0000", "0.0000 4.1527 0.0000", "0.0000 0.0000 5.9236"], "atoms_Å": ["In 0.0000 0.0000 0.0000", "Ga 2.0764 2.0764 2.9618", "As 0.0000 2.0764 1.5987", "As 2.0764 0.0000 4.3249"], "static_permittivity_in_r2SCAN_xx_yy_zz": [13.7, 13.7, 13.3], "supercells": {"small": {"atoms": 64, "nearest_image_Å": 11.7}, "main": {"atoms": 216, "nearest_image_Å": 17.6, "matrix": [[3, -3, 0], [3, 3, 0], [0, 0, 3]], "k_point": [0.23, -0.23, -0.25]}, "large": {"atoms": 408, "nearest_image_Å": 24.2}}}, "notes_on_the_results": {"notes_with_values_in_HSE06_unless_they_name_another_method": ["Be_Ga–v_In(0) is metastable: in r²SCAN the same atoms are 0.87 eV lower as another defect, which isn't counted and wasn't itself searched. There: One As lies on a 4-fold site of In, with 3 As at 2.49 to 2.53 Å. One Be lies 0.59 Å from a 4-fold site of Ga, with 3 As at 2.21 to 2.23 Å. A 4-fold site of As is empty, 2.52 Å from the As and 3.08 Å from the Be. Those two atoms are 4.60 Å apart. Of the host's other atoms, these have drawn together: In–Ga from 4.17 to 2.98 Å.", "Be_Ga–v_In(0) has more of the host's atoms off their sites than at -4, so its further carriers may be held by the rearranged host as much as by the defect.", "Be_Ga–v_In(-2) has another spin within 0.1 eV, so its spin is undecided.", "Be_Ga–v_In(-3) is metastable: in r²SCAN the same atoms are 0.18 eV lower as another defect, which isn't counted and wasn't itself searched. There: One In lies on a 4-fold site of Ga, with 4 As at 2.63 to 2.69 Å. One Be lies on a 4-fold site of In, with 4 As at 2.29 to 2.34 Å. A 4-fold site of In is empty, 4.00 Å from the In and 5.94 Å from the Be. Those two atoms are 4.07 Å apart. Its largest moments, in μB, are 0.30 on As and 0.20 on As.", "In r²SCAN, at some Fermi levels, the atoms of Be_Ga–v_In are lower as another defect of charge +2, which isn't counted. There: One As lies on a 4-fold site of In, with 3 As at 2.49 to 2.53 Å. One Be lies 0.61 Å from a 4-fold site of Ga, with 3 As at 2.21 to 2.23 Å. A 4-fold site of As is empty, 2.47 Å from the As and 3.09 Å from the Be. Those two atoms are 4.60 Å apart.", "Be_Ga–v_In(+2) has a state in which atoms of the host have joined or left their sites to take the further holes, which isn't counted. It would lie under the less positive charges for a Fermi level below 0.03 eV.", "In r²SCAN, at some Fermi levels, the atoms of v_In are lower as another defect of charge +1, which isn't counted. There: One As lies on a 4-fold site of In, with 3 As at 2.48 to 2.54 Å. A 4-fold site of As is empty, 2.52 Å from the As. Of the host's other atoms, these have drawn together: In–Ga from 4.17 to 3.00 Å."]}, "run_times": ["search of many r²SCAN relaxations, four at a time, in the small cell, 14 runs (63 to 64 atoms): 1,067 to 4,302 s each on 16 vCPUs (AMD EPYC, Intel Xeon).", "r²SCAN relaxation, in the main cell, 109 runs: 7 to 37 s each on one H100.", "HSE06 band edges, in the primitive cell (4 atoms): 13 s on 32 vCPUs (AMD EPYC).", "r²SCAN band edges, in the primitive cell, 2 runs (4 atoms): 5 to 14 s each on 32 vCPUs (AMD EPYC).", "HSE06 relaxation, in the main cell, 20 runs: 20 to 137 s each on one H100.", "r²SCAN single point, in the main cell on 2×2×2 k-points, 23 runs: 12 to 23 s each on one H100.", "r²SCAN single point, in the main cell, 10 runs: 5 to 9 s each on one H100.", "r²SCAN relaxation, in the large cell, 5 runs: 15 to 36 s each on one H100."]}